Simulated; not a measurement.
{"formula": "VNiSi", "space_group": "Pnma", "property": "shifts of the vibrations at Γ with pressure", "method": {"name": "harmonic modes at Γ, from force constants by displacements in r²SCAN, in cells with 2% less and more volume, with the shape and atoms relaxed, in the same magnetic order", "program": "The DFT code, with our own scripts for the modes and their slopes", "known_error": "In our only test on a metal, Sb, the slope was nearly twice the measured one, while in 14 insulators without moments, half of 62 measured slopes, all under 10 cm⁻¹ per GPa, were met within 0.4."}, "notes": ["A Grüneisen parameter is −d ln ν/d ln V, and a slope is that times the frequency over the bulk modulus, both at zero pressure and 0 K.", "In our tests, two codes' Grüneisen parameters differed by up to 0.15 for lines above 170 cm⁻¹, and mostly by up to 0.4 for those from 90 to 150, and none under 90 was compared. For a line near 90 cm⁻¹ that pressure softens fast, they were −5.9 and −4.4.", "In our tests on 20 non-magnetic metals in r²SCAN, 1.5 times the k-points along each axis changed the highest line's Grüneisen parameter by 3% or less in 18, and by 10 and 14% in the other two.", "The k-points can move a metal's low modes far: in our tests a denser mesh raised one by half in one metal, and made a large imaginary one real in another.", "The remaining notes are on the crystal's structure and ground state.", "r²SCAN can give a metal moments that are too large, or that the real one lacks, and can choose the wrong order."], "caution": "Some of these results are doubtful; see the notes after them.", "values": {"highest_mode_slope_cm-1_per_GPa": 4.1, "highest_mode_gruneisen_parameter": 1.58, "least_gruneisen_parameter_of_modes_from_50_cm-1": -0.4, "modes": [{"frequency_cm-1": 147, "symmetry": "Ag", "allowed_in": "Raman", "gruneisen_parameter": -0.4, "slope_cm-1_per_GPa": -0.4, "kinetic_energy_and_motion": "V 53%, Si 24%, Ni 23%"}, {"frequency_cm-1": 161, "symmetry": "B1u", "allowed_in": "infrared", "gruneisen_parameter": 0.8, "slope_cm-1_per_GPa": 0.8, "kinetic_energy_and_motion": "Ni 51%, V 33%, Si 16%"}, {"frequency_cm-1": 170, "symmetry": "Au", "allowed_in": "neither Raman nor infrared", "gruneisen_parameter": 0.87, "slope_cm-1_per_GPa": 0.9, "kinetic_energy_and_motion": "Ni 87%"}, {"frequency_cm-1": 177, "symmetry": "B1g", "allowed_in": "Raman", "gruneisen_parameter": 1.15, "slope_cm-1_per_GPa": 1.2, "kinetic_energy_and_motion": "V 71%, Si 21%"}, {"frequency_cm-1": 179, "symmetry": "Ag", "allowed_in": "Raman", "gruneisen_parameter": 0.19, "slope_cm-1_per_GPa": 0.2, "kinetic_energy_and_motion": "Ni 48%, V 30%, Si 22%"}, {"frequency_cm-1": 192, "symmetry": "B3g", "allowed_in": "Raman", "gruneisen_parameter": 1.27, "slope_cm-1_per_GPa": 1.4, "kinetic_energy_and_motion": "Ni 64%, V 28%"}, {"frequency_cm-1": 202, "symmetry": "B3u", "allowed_in": "infrared", "gruneisen_parameter": 1.68, "slope_cm-1_per_GPa": 2.0, "kinetic_energy_and_motion": "Ni 46%, V 46%"}, {"frequency_cm-1": 215, "symmetry": "B1g", "allowed_in": "Raman", "gruneisen_parameter": 1.45, "slope_cm-1_per_GPa": 1.8, "kinetic_energy_and_motion": "Ni 80%, V 17%"}, {"frequency_cm-1": 216, "symmetry": "B2g", "allowed_in": "Raman", "gruneisen_parameter": 1.29, "slope_cm-1_per_GPa": 1.6, "kinetic_energy_and_motion": "V 86%"}, {"frequency_cm-1": 226, "symmetry": "B2g", "allowed_in": "Raman", "gruneisen_parameter": 1.06, "slope_cm-1_per_GPa": 1.4, "kinetic_energy_and_motion": "V 60%, Ni 39%"}, {"frequency_cm-1": 227, "symmetry": "Ag", "allowed_in": "Raman", "gruneisen_parameter": 1.44, "slope_cm-1_per_GPa": 1.9, "kinetic_energy_and_motion": "Ni 78%, V 20%"}, {"frequency_cm-1": 234, "symmetry": "B3g", "allowed_in": "Raman", "gruneisen_parameter": 1.3, "slope_cm-1_per_GPa": 1.8, "kinetic_energy_and_motion": "V 71%, Ni 21%"}, {"frequency_cm-1": 239, "symmetry": "B2g", "allowed_in": "Raman", "gruneisen_parameter": 0.74, "slope_cm-1_per_GPa": 1.1, "kinetic_energy_and_motion": "Ni 89%"}, {"frequency_cm-1": 242, "symmetry": "Au", "allowed_in": "neither Raman nor infrared", "gruneisen_parameter": 1.68, "slope_cm-1_per_GPa": 2.4, "kinetic_energy_and_motion": "V 99%"}, {"frequency_cm-1": 247, "symmetry": "B2u", "allowed_in": "infrared", "gruneisen_parameter": 1.44, "slope_cm-1_per_GPa": 2.1, "kinetic_energy_and_motion": "V 53%, Ni 47%"}, {"frequency_cm-1": 247, "symmetry": "B1u", "allowed_in": "infrared", "gruneisen_parameter": 1.53, "slope_cm-1_per_GPa": 2.2, "kinetic_energy_and_motion": "Ni 54%, V 44%"}, {"frequency_cm-1": 253, "symmetry": "B3u", "allowed_in": "infrared", "gruneisen_parameter": 1.41, "slope_cm-1_per_GPa": 2.1, "kinetic_energy_and_motion": "V 62%, Ni 33%"}, {"frequency_cm-1": 262, "symmetry": "Ag", "allowed_in": "Raman", "gruneisen_parameter": 2.05, "slope_cm-1_per_GPa": 3.2, "kinetic_energy_and_motion": "V 74%, Ni 26%"}, {"frequency_cm-1": 263, "symmetry": "B2g", "allowed_in": "Raman", "gruneisen_parameter": 1.68, "slope_cm-1_per_GPa": 2.6, "kinetic_energy_and_motion": "Ni 55%, V 40%"}, {"frequency_cm-1": 265, "symmetry": "B3u", "allowed_in": "infrared", "gruneisen_parameter": 1.45, "slope_cm-1_per_GPa": 2.3, "kinetic_energy_and_motion": "Ni 65%, V 34%"}, {"frequency_cm-1": 275, "symmetry": "B1u", "allowed_in": "infrared", "gruneisen_parameter": 1.46, "slope_cm-1_per_GPa": 2.4, "kinetic_energy_and_motion": "V 69%, Ni 29%"}, {"frequency_cm-1": 371, "symmetry": "B2g", "allowed_in": "Raman", "gruneisen_parameter": 1.43, "slope_cm-1_per_GPa": 3.1, "kinetic_energy_and_motion": "Si 88%; stretches Ni–Si"}, {"frequency_cm-1": 381, "symmetry": "B3u", "allowed_in": "infrared", "gruneisen_parameter": 1.66, "slope_cm-1_per_GPa": 3.7, "kinetic_energy_and_motion": "Si 80%, V 19%"}, {"frequency_cm-1": 385, "symmetry": "B1u", "allowed_in": "infrared", "gruneisen_parameter": 1.67, "slope_cm-1_per_GPa": 3.8, "kinetic_energy_and_motion": "Si 81%"}, {"frequency_cm-1": 389, "symmetry": "Ag", "allowed_in": "Raman", "gruneisen_parameter": 1.75, "slope_cm-1_per_GPa": 4.0, "kinetic_energy_and_motion": "Si 72%, V 19%"}, {"frequency_cm-1": 406, "symmetry": "B3u", "allowed_in": "infrared", "gruneisen_parameter": 1.66, "slope_cm-1_per_GPa": 4.0, "kinetic_energy_and_motion": "Si 85%; stretches Ni–Si"}, {"frequency_cm-1": 410, "symmetry": "Au", "allowed_in": "neither Raman nor infrared", "gruneisen_parameter": 1.53, "slope_cm-1_per_GPa": 3.7, "kinetic_energy_and_motion": "Si 87%; stretches Ni–Si"}, {"frequency_cm-1": 413, "symmetry": "B1u", "allowed_in": "infrared", "gruneisen_parameter": 1.81, "slope_cm-1_per_GPa": 4.4, "kinetic_energy_and_motion": "Si 78%, Ni 20%; stretches Ni–Si"}, {"frequency_cm-1": 415, "symmetry": "B3g", "allowed_in": "Raman", "gruneisen_parameter": 1.52, "slope_cm-1_per_GPa": 3.7, "kinetic_energy_and_motion": "Si 84%, Ni 15%; stretches Ni–Si"}, {"frequency_cm-1": 421, "symmetry": "Ag", "allowed_in": "Raman", "gruneisen_parameter": 1.72, "slope_cm-1_per_GPa": 4.3, "kinetic_energy_and_motion": "Si 79%, Ni 17%; stretches Ni–Si"}, {"frequency_cm-1": 426, "symmetry": "B2u", "allowed_in": "infrared", "gruneisen_parameter": 1.4, "slope_cm-1_per_GPa": 3.5, "kinetic_energy_and_motion": "Si 80%; stretches Ni–Si"}, {"frequency_cm-1": 427, "symmetry": "B2g", "allowed_in": "Raman", "gruneisen_parameter": 1.5, "slope_cm-1_per_GPa": 3.8, "kinetic_energy_and_motion": "Si 88%; stretches Ni–Si"}, {"frequency_cm-1": 435, "symmetry": "B1g", "allowed_in": "Raman", "gruneisen_parameter": 1.58, "slope_cm-1_per_GPa": 4.1, "kinetic_energy_and_motion": "Si 76%; stretches Ni–Si"}], "bulk_modulus_GPa": 169, "percent_change_of_axes_for_1_percent_of_volume": {"a": 0.27, "b": 0.49, "c": 0.24}}, "structure": {"cell": {"a": 5.912, "b": 3.616, "c": 6.841}, "sites": [["V", "4c", 0.0251, 0.25, 0.1755], ["Ni", "4c", 0.145, 0.25, 0.56], ["Si", "4c", 0.2666, 0.25, 0.8748]], "relaxed_in": "r²SCAN", "starting_structure": "a calculated one from the Materials Project"}, "ground_state": {"method": "r²SCAN", "program": "dft", "energy_above_hull_meV_per_atom": 0, "magnetic_order": "antiferromagnetic"}, "notes_on_the_results": {"notes": ["If it's really a metal, free electrons largely hide the infrared lines.", "A separate calculation of its harmonic spectrum, by frozen waves, found no imaginary mode at its own wavevectors."]}, "run_times": {"this_property": ["r²SCAN relaxation in a fixed cell, 8 runs (12 atoms, 588 k-points, spin-polarised): from 24 s (1 step) to 74 s (4 steps) on 16 vCPUs (AMD EPYC), summing to 7.2 min.", "r²SCAN finite-difference Γ-point phonons with their ground state, 3 runs (12 atoms, 588 k-points, spin-polarised): 25 to 34 min each on 16 vCPUs (AMD EPYC), summing to 88 min.", "Together these used 25 vCPU-hours."]}}